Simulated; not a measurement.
{"formula": "BaRh3Si2", "space_group": "P6/mmm", "property": "plasma frequency and Fermi velocity", "method": {"name": "r²SCAN", "program": "The DFT code and BoltzTraP2 26.3.1", "known_error": "In our tests on 28 metals, its plasma frequencies missed the measured ones by 13% in the median and were mostly too high, most of all in the magnets Fe and FeSn, at 1.7 and 2.6 times the measured."}, "notes": ["BoltzTraP2 interpolated the bands from 2592 irreducible k-points. The sums over the Fermi surface are at 300 K, without spin–orbit coupling. The plasma frequency is Drude's, unscreened. All electrons are taken to have one mean free path λ, which isn't calculated. Correlations that make electrons heavier are left out."], "structure": {"cell": {"a": 5.852, "c": 3.511}, "sites": [["Ba", "1a", 0, 0, 0], ["Rh", "3g", 0.5, 0, 0.5], ["Si", "2c", "1/3", "2/3", 0]], "relaxed_in": "r²SCAN", "starting_structure": "a calculated one from the Alexandria database"}, "values": {"plasma_frequency_eV": 4.24, "rms_fermi_velocity_1e5_m_per_s": 6.88, "resistivity_times_mean_free_path_1e-16_ohm_m2": 19.9, "lowest_plasma_frequency_eV": 2.34, "highest_plasma_frequency_eV": 6.55, "resistivity_times_mean_free_path_along_best_axis_1e-16_ohm_m2": 9.02, "resistivity_times_mean_free_path_along_worst_axis_1e-16_ohm_m2": 50.1}, "ground_state": {"method": "r²SCAN", "program": "dft", "energy_above_hull_meV_per_atom": 20, "magnetic_order": "none"}, "notes_on_the_results": {"notes": ["The plasma frequency is 2.34 eV in the ab plane and 6.55 along c, with a root mean square of 4.24. On their own k-mesh, these sums have 0.25 states per eV and atom at the Fermi level.", "The resistivity times λ is 50.1 × 10⁻¹⁶ Ω m² in the ab plane and 9.02 along c, with a harmonic mean of 19.9.", "The remaining notes are on the crystal's structure and ground state.", "The crystal lies 20 meV per atom above another structure of this formula, one built by analogy with a form of LaRh₃Si₂, in space group Imma."]}, "run_times": {"this_property": ["r²SCAN single point with band energies, 6 runs (6 atoms, 539 k-points): from 11 s (bands at 70 k-points) to 23 s (bands at 320 k-points) on 4 vCPUs (AMD EPYC), summing to 99 s.", "r²SCAN single point with band energies, 4 runs (6 atoms, 539 k-points): from 8 s (bands at 420 k-points) to 16 s (bands at 1,296 k-points) on 16 vCPUs (AMD EPYC), summing to 48 s.", "BoltzTraP2, band interpolation and Boltzmann transport, 5 runs (6 atoms, 6 bands): from 7 s (70 irreducible k-points) to 62 s (2,592 irreducible k-points) on 4 vCPUs (AMD EPYC), summing to 1.7 min.", "Together these used 26 vCPU-minutes."]}}